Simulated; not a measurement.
{"formula": "CsErZnSe3", "space_group": "Cmcm", "property": "point defect", "of": {"defect": "Li on Zn's site"}, "method": {"name": "HSE06 supercell at one k-point, with the atoms held where r²SCAN+rVV10 left them after a search in PBEsol, and corrected for its size", "program": "VASP 6.6.1, with our DFT code for the band gap and the permittivities, and pydefect 0.10.1 for the correction", "known_error": "Only two deep acceptors' levels were checked, which were 0.06 and 0.13 eV deeper than measured; it binds localised holes less deeply than our study in r²SCAN, by up to 2 eV in the widest gaps."}, "notes": ["Charges from +1 to −1 were calculated, in a supercell of 48 atoms whose images lie 10.0 Å apart. There, at one mean-value k-point, away from Γ, VASP relaxed ten defect structures with PBEsol, and then, with r²SCAN+rVV10, the best at each charge that the defect held. A relaxation stops, often at its first step in the second functional, once it is predicted to gain under 4 meV more in the first or 8 meV in the second, and that gain is counted. One that runs out of steps may have up to 50 meV left. The size correction (after Kumagai and Oba) uses a static permittivity of 6.7 to 12.3 by axis.", "This Li has no valence electron left to give once the defect's charge is −1, so at +1 the further holes are on the host's atoms. Only the nearest neighbours are listed, so longer bonds may be left out.", "The remaining notes are on the crystal's structure and ground state.", "Er is calculated as trivalent, with its 4f electrons held in the core, so their moment and levels are left out. Its PAW file is pslibrary's, regenerated with an added f projector that was set by agreement with VASP.", "The gap in r²SCAN+rVV10 is usually too narrow, but the 4f levels that are left out, above all Pr's and Tb's, can really lie inside a wide gap, and make the real one narrower still."], "caution": "Some of these results are doubtful; see the notes after them.", "values": {"host_band_gap_eV": 3.05, "stable_charges": [1, -1], "further_charges_may_be_stable": true, "transition_levels": [{"charges": "+1/-1", "above_valence_band_eV": 0.19, "below_conduction_band_eV": 2.85}]}, "structure": {"cell": {"a": 4.092, "b": 15.799, "c": 10.8}, "sites": [["Cs", "4c", 0, 0.2587, 0.25], ["Er", "4a", 0, 0, 0], ["Zn", "4c", 0, 0.5407, 0.25], ["Se", "4c", 0, 0.946, 0.25], ["Se", "8f", 0, 0.3817, 0.5564]], "relaxed_in": "r²SCAN+rVV10", "starting_structure": "a measured one from the Crystallography Open Database"}, "ground_state": {"method": "r²SCAN+rVV10", "program": "our DFT code", "energy_above_hull_meV_per_atom": 0, "magnetic_order_without_4f_moments": "none"}, "notes_on_the_results": {"notes": ["VASP then ran HSE06 on three of the defect's structures and on the perfect cell, with the atoms held. Those are the states that were stable in r²SCAN or might become so, and the hybrid hasn't tested any other charge. The valence-band top is the perfect cell's highest level, moved by r²SCAN's step from its k-point to the true top, and the gap of 3.0 eV is HSE06's by our DFT code. The 4f electrons of Er are held in the core, so any band edge, level or trapping that they would bring is left out.", "As the Fermi level rises through the gap, the defect's charge goes from +1 to −1. (+1/−1) lies 0.19 eV above the valence-band top and 2.85 eV below the conduction-band bottom. It takes more than one electron at once (negative U), and there the charge 0 lies 0.12 eV higher by a hydrogen-like estimate.", "Counting from the valence-band top, the study from r²SCAN+rVV10's energies, in the same gap, has (0/−1) at 0.21 eV. That study's energy at a charge of 0 isn't plain r²SCAN's, whose self-interaction tends to spread a carrier. The trapped hole's energy is taken from its orbital, as calculated in the same structure without that carrier.", "At a charge of −1, it has 4 Se at 2.49 to 2.59 Å, where Zn had 4 Se at 2.42 to 2.54 Å. At a charge of +1, it has 4 Se at 2.41 to 2.47 Å, where Zn had 4 Se at 2.42 to 2.54 Å, and lies 1.2 Å off the site, and 2 Se atoms have moved 0.9 Å towards the defect's site, and two Se have formed a bond of 2.45 Å.", "No starting structure put a second hole into the first one's distortion, so a state with two may lie lower than any here, which would deepen its level or add one.", "A charge of 0 came out stable in r²SCAN, and here its energy is only an estimate, so the level that skips it may be false.", "HSE06 often makes so wide a gap too narrow, by a few tenths of an eV or, in the widest, by over 2 eV, so levels may lie further from one edge or both than is given, and one just inside the true gap may be missed."]}, "run_times": {"this_property": ["Our DFT code, r²SCAN single point, 2 runs (12 atoms): 16 s (48 k-points) and 25 s (120 k-points) on 4 vCPUs (Intel Xeon).", "Our DFT code, r²SCAN single point with band energies (12 atoms, 48 k-points, bands at 49 k-points): 9 s on 16 vCPUs (AMD EPYC).", "Our DFT code, r²SCAN single point with band energies (12 atoms, 48 k-points, bands at 8 k-points): 17 s on 4 vCPUs (Intel Xeon).", "Our DFT code, HSE06 single point with band energies (12 atoms, 48 k-points, bands at 1 k-point): 5.4 min on 16 vCPUs (Intel Xeon).", "Our DFT code, r²SCAN single point with band energies (12 atoms, 81 k-points, bands at 4 k-points): 59 s on 4 vCPUs (Intel Xeon).", "Our DFT code, r²SCAN DFPT Γ-point phonons, permittivity and Born charges with their ground state (12 atoms, 81 k-points, 768-point k-mesh for the field's response in a reduced basis): 32 min on 16 vCPUs (Intel Xeon).", "pydefect, finite-size charge corrections, 18 runs: 1 to 3 s each on 4 vCPUs (AMD EPYC), summing to 40 s.", "Its runs, timed or not, include those on the perfect crystal, and the semilocal search for the defect's structures."]}}